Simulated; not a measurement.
{"material": "amorphous SiO₂/largely crystalline HfO₂ with an oxide layer of 75% Sn and 25% W", "family": "dipole layers between amorphous silica and largely crystalline hafnia", "design": {"dopant": "Sn", "codopant": "W", "share": 25}, "added_cations_1e14_per_cm2": {"Sn": 5.44, "W": 1.81}, "method": "Learned potentials made this structure. NEP89 quenched the two films, and PET-MAD relaxed them, and then, with every mass set to 25 u, melted the middle of the stack at 5000 K, held it at 3200 K for 4.5 ps, cooled it to 1400 K in 9 ps and then to 100 K, and relaxed it. r²SCAN at 500 eV (PAW, Γ point, dipole correction) then relaxed it for up to 12 steps, towards 0.12 eV/Å. Atoms tagged 0 stayed where the potentials put them, and those tagged 2 moved as one body. The undoped stacks' and crystalline oxides' values were calculated beforehand in the DFT code, with the same PAW files. A threshold shift is the vacuum step of a blank, which is the same stack with a layer of HfO₂, less this stack's.", "check_against_measurements": "This method missed its check: for six elements, differences between mean shifts were 0.32 V off, where 0.25 was allowed and predicting no change gives 0.44. That supports a large change's direction, and not its size. The other quantities are unchecked. No measured shift was compared for Sn. No measured shift was compared for W.", "limits": "There is no silicon channel, gate metal or fixed charge, and the layer was put at the interface by hand. The potentials have no explicit long-range electrostatics. PET-MAD's energies favour large dipoles more than r²SCAN's do, so it probably exaggerates differences between layers. The slab's free faces can set its gap. The melt's height is fixed by an assumed volume for each oxide, which the added thickness mostly repeats.", "note": "This is one small glass. Its step scatters from glass to glass by 0.6 to 1.2 V, depending on the layer, so only the mean of many is a prediction. A state's shares are as the DFT code divides it among the atoms, and another division would give other shares.", "zero_of_the_shifts": "The blank only adds HfO₂ to HfO₂, which should shift nothing, yet its vacuum step lies 0.26 ± 0.05 V from that of the stack with no layer, for an unknown cause. So the zero of these shifts is unsure by about that much, and those from the blank were mostly more negative than the measured ones. This layer's mean shift is negative from the blank and positive from the stack with no layer, so the calculation doesn't show which way it moves a threshold.", "threshold_shift_of_all_cells_V": {"mean": -0.111, "standard_error": 0.076, "cells": 116, "mean_from_the_stack_with_no_layer": 0.153}, "r2SCAN": {"vacuum_step_hafnia_less_silica_eV": -2.539, "slab_gap_eV": 2.126, "highest_filled_state_shares": {"O": 0.96, "Si": 0.02, "Hf": 0.0, "Sn": 0.02, "W": 0.0}, "lowest_empty_state_shares": {"O": 0.41, "Si": 0.0, "Hf": 0.02, "Sn": 0.11, "W": 0.45}, "threshold_shift_V": 1.743, "largest_force_left_eV_per_angstrom": 2.422, "dopants": {"Sn": {"effective_coordination_number": 4.67, "oxygen_bond_angstrom": 1.998, "share_of_its_oxygens_on_Si": 0.46, "share_of_its_oxygens_on_Hf": 0.29}, "W": {"effective_coordination_number": 4.3, "oxygen_bond_angstrom": 1.824, "share_of_its_oxygens_on_Si": 0.11, "share_of_its_oxygens_on_Hf": 0.33}}, "Si_O_Si_bridges": 41, "oxygens_on_one_Si": 14, "O_O_bonds": 0}, "structure_from_the_learned_potentials": {"cell_angstrom": [10.5, 10.5, 30.0], "elements": "O Si O O Si O O O Si O O O Si Si O O Si O O Si Si Si O O O O O O O Si Si O O Si O Si Si O Si O O O O O O O Si O O Si O Si O Si O Si O O O Si O O O Si O O Si Si O O O O O O Hf O O Hf O Hf O Hf O O Hf O O O O O O Hf O O Hf Hf O O Hf O Hf O O O O O O Hf Hf Hf O Hf O Hf Hf O Hf O O O O Hf O O O Hf Hf O O Hf O O O Hf O O Hf O O O Hf O O O O O O O Sn W W Sn O O Sn O O O O O O O O Sn O Sn O O O Sn", "tags": "11101001111001111000000001101101110011010000100011111010011010010000101122212222121121212211212111112211211111222112112211221221122212111222122111111111111111111111111111", "positions_angstrom": [[5.838, 8.221, 13.424], [2.012, 9.124, 17.615], [5.998, 6.191, 9.249], [5.727, 4.44, 7.492], [2.038, 8.234, 11.972], [9.86, 3.636, 6.093], [4.069, 10.345, 7.831], [7.788, 7.612, 10.628], [0.682, 1.822, 12.026], [6.753, 3.774, 9.768], [5.82, 0.88, 16.374], [3.89, 1.062, 5.489], [5.192, 7.603, 6.277], [6.072, 0.877, 11.029], [0.828, 4.912, 10.18], [3.226, 5.75, 9.275], [1.659, 6.14, 9.503], [2.062, 2.992, 5.841], [9.553, 6.292, 6.251], [6.739, 4.906, 8.65], [4.602, 10.347, 6.286], [10.162, 10.208, 6.719], [0.714, 2.523, 8.029], [4.682, 3.587, 5.405], [3.867, 2.398, 7.747], [2.639, 1.2, 15.996], [2.182, 1.393, 12.449], [0.279, 1.008, 5.921], [8.836, 2.167, 9.249], [8.496, 8.646, 9.596], [3.622, 2.554, 6.128], [0.616, 8.863, 12.416], [4.754, 1.058, 11.985], [5.934, 6.605, 13.683], [6.201, 0.14, 6.454], [4.479, 6.776, 9.12], [9.782, 9.738, 12.128], [0.6, 1.606, 10.43], [4.22, 1.172, 8.773], [3.135, 1.016, 9.965], [7.399, 4.626, 5.517], [4.439, 8.884, 5.579], [8.222, 4.952, 7.964], [5.248, 6.187, 5.482], [5.653, 1.281, 9.489], [1.017, 6.368, 7.958], [5.783, 4.693, 5.9], [9.318, 7.638, 8.586], [10.112, 5.988, 12.179], [10.356, 4.596, 11.454], [3.013, 9.517, 11.724], [3.262, 0.6, 11.537], [10.061, 0.781, 12.594], [8.778, 4.847, 6.417], [7.453, 6.225, 14.18], [7.301, 9.563, 6.956], [8.658, 9.953, 6.178], [0.503, 3.395, 12.378], [8.679, 8.996, 13.059], [10.303, 7.266, 7.342], [7.284, 1.884, 11.428], [10.142, 0.188, 8.273], [4.367, 7.405, 7.647], [7.961, 2.925, 10.384], [7.586, 9.566, 8.559], [0.325, 8.695, 6.688], [10.347, 1.604, 9.04], [0.586, 2.57, 6.413], [8.918, 3.993, 11.086], [6.732, 8.081, 6.554], [9.416, 9.624, 10.545], [4.466, 7.951, 10.206], [8.736, 9.466, 22.581], [5.236, 6.743, 22.78], [1.737, 8.217, 24.166], [5.201, 7.591, 19.113], [3.478, 1.821, 24.59], [10.483, 0.38, 23.06], [5.229, 4.213, 22.584], [10.483, 5.629, 23.067], [6.901, 5.404, 20.793], [5.238, 8.216, 24.17], [3.582, 5.343, 20.988], [0.159, 1.762, 16.974], [6.984, 0.379, 23.067], [1.727, 7.902, 18.73], [6.982, 1.818, 24.595], [3.659, 2.782, 20.579], [10.486, 9.512, 24.533], [1.734, 6.742, 22.778], [5.615, 10.455, 18.872], [8.773, 3.937, 20.496], [1.733, 1.493, 22.774], [1.216, 3.827, 15.53], [8.73, 2.965, 24.171], [1.767, 9.363, 20.492], [3.462, 0.007, 20.953], [0.09, 0.202, 20.876], [7.056, 1.35, 19.391], [7.002, 8.2, 20.71], [1.731, 2.965, 24.167], [6.989, 9.512, 24.543], [8.66, 2.607, 18.724], [3.352, 8.032, 20.729], [3.486, 7.073, 24.59], [1.731, 8.716, 16.099], [7.055, 2.786, 20.874], [5.249, 3.899, 20.375], [10.406, 1.381, 18.99], [3.38, 6.588, 19.28], [10.483, 1.818, 24.591], [3.484, 5.63, 23.065], [8.735, 6.743, 22.779], [7.563, 3.958, 17.358], [1.974, 3.773, 20.473], [8.733, 1.496, 22.778], [10.467, 6.552, 19.25], [0.167, 6.147, 17.37], [3.488, 9.515, 24.541], [10.487, 7.07, 24.594], [10.221, 5.41, 20.958], [8.787, 9.201, 20.472], [5.241, 9.463, 22.585], [5.234, 1.492, 22.781], [4.413, 9.169, 15.497], [8.737, 8.216, 24.168], [6.983, 5.628, 23.068], [8.776, 7.755, 18.98], [1.719, 7.379, 10.595], [3.483, 0.379, 23.064], [6.974, 4.261, 24.544], [1.74, 9.464, 22.58], [5.71, 6.079, 12.168], [5.23, 2.967, 24.169], [6.969, 0.14, 21.012], [0.055, 2.85, 20.456], [5.128, 9.208, 20.477], [8.725, 4.215, 22.586], [6.988, 7.069, 24.595], [1.731, 4.214, 22.584], [7.055, 6.742, 19.208], [10.476, 4.261, 24.541], [3.479, 4.264, 24.542], [3.563, 3.519, 16.53], [3.407, 6.588, 16.929], [2.637, 7.419, 13.257], [6.099, 2.968, 18.581], [6.658, 5.792, 17.385], [10.306, 5.202, 15.772], [1.806, 2.55, 16.732], [5.278, 9.781, 16.993], [9.009, 7.09, 13.345], [6.075, 3.756, 15.922], [8.624, 5.155, 18.868], [5.997, 8.01, 11.432], [8.868, 3.934, 15.923], [4.778, 6.197, 14.807], [1.83, 2.613, 18.609], [3.577, 9.454, 17.93], [1.722, 5.34, 19.287], [8.73, 0.134, 19.025], [4.592, 5.015, 18.761], [6.63, 8.722, 17.06], [3.185, 7.642, 15.156], [6.556, 9.882, 11.121], [4.803, 5.15, 16.702], [1.211, 10.252, 18.522], [0.082, 8.14, 20.68], [10.349, 6.807, 14.717], [4.761, 2.288, 15.124]]}, "structure_after_r2SCAN": {"cell_angstrom": [10.5, 10.5, 30.0], "elements": "O Si O O Si O O O Si O O O Si Si O O Si O O Si Si Si O O O O O O O Si Si O O Si O Si Si O Si O O O O O O O Si O O Si O Si O Si O Si O O O Si O O O Si O O Si Si O O O O O O Hf O O Hf O Hf O Hf O O Hf O O O O O O Hf O O Hf Hf O O Hf O Hf O O O O O O Hf Hf Hf O Hf O Hf Hf O Hf O O O O Hf O O O Hf Hf O O Hf O O O Hf O O Hf O O O Hf O O O O O O O Sn W W Sn O O Sn O O O O O O O O Sn O Sn O O O Sn", "tags": "11101001111001111000000001101101110011010000100011111010011010010000101122212222121121212211212111112211211111222112112211221221122212111222122111111111111111111111111111", "positions_angstrom": [[5.864, 8.191, 13.373], [2.048, 9.007, 17.512], [6.013, 6.211, 9.253], [5.727, 4.44, 7.492], [2.008, 8.222, 11.89], [9.86, 3.636, 6.093], [4.069, 10.345, 7.831], [7.888, 7.628, 10.682], [0.718, 1.865, 12.027], [6.762, 3.78, 9.776], [5.886, 0.588, 16.236], [3.89, 1.062, 5.489], [5.192, 7.603, 6.277], [6.073, 0.841, 11.021], [0.866, 4.869, 10.158], [3.238, 5.733, 9.268], [1.668, 6.11, 9.468], [2.062, 2.992, 5.841], [9.553, 6.292, 6.251], [6.739, 4.906, 8.65], [4.602, 10.347, 6.286], [10.162, 10.208, 6.719], [0.714, 2.523, 8.029], [4.682, 3.587, 5.405], [3.867, 2.398, 7.747], [3.071, 1.273, 15.992], [2.217, 1.441, 12.451], [0.279, 1.008, 5.921], [8.822, 2.141, 9.223], [8.527, 8.67, 9.593], [3.622, 2.554, 6.128], [0.564, 8.782, 12.396], [4.761, 1.02, 11.991], [6.069, 6.594, 13.618], [6.201, 0.14, 6.454], [4.479, 6.776, 9.12], [9.795, 9.785, 12.124], [0.593, 1.654, 10.44], [4.22, 1.172, 8.773], [3.126, 1.025, 9.961], [7.399, 4.626, 5.517], [4.439, 8.884, 5.579], [8.222, 4.952, 7.964], [5.248, 6.187, 5.482], [5.649, 1.275, 9.493], [1.017, 6.368, 7.958], [5.783, 4.693, 5.9], [9.318, 7.638, 8.586], [10.102, 5.985, 12.08], [10.372, 4.574, 11.412], [2.929, 9.542, 11.712], [3.267, 0.613, 11.526], [10.136, 0.798, 12.624], [8.778, 4.847, 6.417], [7.592, 6.306, 14.198], [7.301, 9.563, 6.956], [8.658, 9.953, 6.178], [0.532, 3.432, 12.416], [8.695, 9.091, 13.096], [10.303, 7.266, 7.342], [7.292, 1.844, 11.41], [10.142, 0.188, 8.273], [4.367, 7.405, 7.647], [7.956, 2.894, 10.366], [7.586, 9.566, 8.559], [0.325, 8.695, 6.688], [10.347, 1.604, 9.04], [0.586, 2.57, 6.413], [8.956, 3.918, 11.076], [6.732, 8.081, 6.554], [9.429, 9.681, 10.544], [4.433, 7.904, 10.259], [8.725, 9.342, 22.478], [5.226, 6.62, 22.677], [1.726, 8.094, 24.063], [5.209, 7.568, 18.925], [3.467, 1.698, 24.486], [10.472, 0.257, 22.956], [5.219, 4.09, 22.48], [10.472, 5.506, 22.964], [6.912, 5.284, 20.748], [5.228, 8.093, 24.067], [3.558, 5.219, 20.872], [0.31, 1.405, 16.667], [6.973, 0.256, 22.964], [1.722, 7.788, 18.604], [6.971, 1.695, 24.492], [3.563, 2.71, 20.301], [10.476, 9.389, 24.43], [1.723, 6.619, 22.675], [5.684, 10.256, 18.72], [8.773, 3.792, 20.407], [1.722, 1.37, 22.671], [1.311, 3.856, 15.576], [8.72, 2.842, 24.068], [1.794, 9.228, 20.405], [3.467, -0.121, 20.838], [0.082, 0.081, 20.735], [7.098, 1.146, 19.222], [6.968, 8.055, 20.614], [1.72, 2.841, 24.064], [6.979, 9.389, 24.44], [8.691, 2.427, 18.542], [3.362, 7.884, 20.594], [3.475, 6.949, 24.486], [1.764, 8.665, 15.983], [6.976, 2.708, 20.548], [5.178, 3.799, 20.333], [10.409, 1.185, 18.919], [3.415, 6.474, 19.153], [10.472, 1.694, 24.488], [3.473, 5.506, 22.962], [8.724, 6.62, 22.676], [7.679, 3.834, 17.234], [1.892, 3.738, 20.385], [8.722, 1.372, 22.674], [10.48, 6.44, 19.141], [0.006, 6.042, 17.26], [3.478, 9.392, 24.438], [10.477, 6.947, 24.491], [10.283, 5.228, 20.825], [8.77, 9.023, 20.386], [5.231, 9.34, 22.482], [5.223, 1.368, 22.678], [4.455, 8.964, 15.424], [8.726, 8.093, 24.064], [6.972, 5.505, 22.965], [8.74, 7.566, 18.923], [1.69, 7.374, 10.533], [3.472, 0.256, 22.961], [6.963, 4.138, 24.441], [1.729, 9.341, 22.477], [5.918, 6.011, 12.131], [5.22, 2.844, 24.066], [6.985, 0.028, 20.894], [0.023, 2.681, 20.358], [5.109, 9.097, 20.381], [8.714, 4.092, 22.483], [6.977, 6.946, 24.492], [1.72, 4.09, 22.481], [7.004, 6.578, 19.135], [10.465, 4.138, 24.437], [3.468, 4.141, 24.438], [3.635, 3.586, 16.779], [3.446, 6.536, 16.837], [2.646, 7.344, 13.134], [5.996, 2.546, 18.132], [6.798, 5.688, 17.194], [10.311, 5.257, 15.528], [1.743, 2.438, 16.619], [5.34, 9.466, 16.906], [9.064, 7.178, 13.18], [6.123, 3.669, 15.716], [8.58, 4.967, 18.791], [6.038, 7.955, 11.379], [9.004, 3.857, 15.857], [4.856, 6.152, 14.712], [1.629, 2.642, 18.429], [3.611, 9.318, 17.834], [1.756, 5.25, 19.115], [8.759, -0.06, 18.893], [4.894, 5.028, 18.727], [6.699, 8.424, 16.892], [3.154, 7.529, 15.009], [6.544, 9.841, 11.079], [4.93, 5.219, 16.551], [1.296, 10.169, 18.434], [0.086, 8.013, 20.57], [10.473, 6.86, 14.545], [4.871, 2.235, 16.379]]}, "run_times": ["melt and quench of 2 cells with the learned potential PET-MAD, 64 runs (170 atoms): 2,104 to 5,144 s each on 4 vCPUs (AMD EPYC, Intel Xeon).", "r²SCAN relaxation, 128 runs (170 atoms): 124 to 938 s each on 16 vCPUs (AMD EPYC, Intel Xeon).", "HSE06 single point, 3 runs (170 atoms): 432 to 1,078 s each on 16 vCPUs (AMD EPYC, Intel Xeon)."]}